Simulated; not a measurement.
{"series": "Core levels of the products of the adsorption of GeF4 on the metals, nitrides and oxides that meet in selective deposition", "what_changes": "the surface", "about": "These values are gathered from the members' own records, and the series may have further members that aren't given here. A pair of members is compared in the methods that have both. The methods disagree on it if two put it in opposite orders, each by more than any stated margin, and it's otherwise too close to tell if one is within that margin. Signs are counted likewise. A percentage is null where the mean size is within the margin. Agreement between methods doesn't show that they're right.", "quantities": [{"quantity": "shift from free GeF4's Ge bonded to 4 F, in eV", "methods_and_checks": ["Plane-wave PAW DFT in VASP 6.6.1, as the difference of total energies with and without a core hole, corrected on a surface for the hole's periodic images. Each functional takes the same structure, which r²SCAN+rVV10 in our DFT code relaxed, mostly from a learned potential's proposal. Each element's binding energies are tied to one measured line, so the functionals' agreement on their size shows little, and it's their changes between members that test them. The runs have a frozen core, and on our test molecules r²SCAN's 2p shifts of Al, Si, P and S were on average 6 to 7% larger than all-electron PySCF's, by up to 0.6 eV, and some metals' were off by as large a share or more. A small shift whose initial- and final-state parts nearly cancel can be off by a larger one. A member with unlike atoms of an element gives the sort that its note names. Unless the quantity names an element, that atom can be of another element from one member to the next, as the one that binds comes first. Outside metals each face has its own zero, its vacuum level, so a change of binding energy between faces includes that of their potentials, and spectra wouldn't show it as it stands. Members can differ in their site and coverage, and their own records have the known errors."], "members": [{"member": "bare Cu(111)", "note": "3d5/2 of Ge in F3Ge, bonded to 3 F, and to Cu of the surface; counted from free GeF4's Ge bonded to 4 F; its sort is unchecked against measurements", "r²SCAN": -5.76, "RPBE": -5.72, "PBEsol": -5.59}, {"member": "α-cristobalite SiO₂(101) with 4.9 single silanols per nm²", "note": "3d5/2 of Ge in F3Ge, bonded to 3 F, and to O of the surface; counted from free GeF4's Ge bonded to 4 F; its sort is unchecked against measurements", "r²SCAN": -1.84, "HSE06": -1.84, "PBEsol": -1.84}], "agreement": {"margin": 0.1, "all methods": {"on_each_member's_sign": {"agree": 2, "disagree": 0}, "on_each_pair's_order": {"agree": 1, "disagree": 0}}, "PBEsol against r²SCAN": {"on_each_member's_sign": {"agree": 2, "disagree": 0}, "on_each_pair's_order": {"agree": 1, "disagree": 0}, "mean_difference": 0.085, "mean_absolute_difference_as_percent_of_the_mean_size": 2.2, "mean_absolute_difference_in_changes_between_members_as_percent_of_their_mean_size": 4.3}}}, {"quantity": "shift from free GeF4's F bonded to Ge, in eV", "methods_and_checks": ["Plane-wave PAW DFT in VASP 6.6.1, as the difference of total energies with and without a core hole, corrected on a surface for the hole's periodic images. Each functional takes the same structure, which r²SCAN+rVV10 in our DFT code relaxed, mostly from a learned potential's proposal. Each element's binding energies are tied to one measured line, so the functionals' agreement on their size shows little, and it's their changes between members that test them. The runs have a frozen core, and on our test molecules r²SCAN's 2p shifts of Al, Si, P and S were on average 6 to 7% larger than all-electron PySCF's, by up to 0.6 eV, and some metals' were off by as large a share or more. A small shift whose initial- and final-state parts nearly cancel can be off by a larger one. A member with unlike atoms of an element gives the sort that its note names. Unless the quantity names an element, that atom can be of another element from one member to the next, as the one that binds comes first. Outside metals each face has its own zero, its vacuum level, so a change of binding energy between faces includes that of their potentials, and spectra wouldn't show it as it stands. Members can differ in their site and coverage, and their own records have the known errors."], "members": [{"member": "bare Cu(111)", "note": "1s of F, bonded to 3 Cu of the surface; counted from free GeF4's F bonded to Ge; its sort is unchecked against measurements", "r²SCAN": -5.93, "RPBE": -5.96, "PBEsol": -5.75}, {"member": "α-cristobalite SiO₂(101) with 4.9 single silanols per nm²", "note": "1s of F, bonded to Si of the surface; counted from free GeF4's F bonded to Ge; its sort is unchecked against measurements", "r²SCAN": -1.28, "HSE06": -1.34, "PBEsol": -1.4}], "agreement": {"margin": 0.1, "all methods": {"on_each_member's_sign": {"agree": 2, "disagree": 0}, "on_each_pair's_order": {"agree": 1, "disagree": 0}}, "PBEsol against r²SCAN": {"on_each_member's_sign": {"agree": 2, "disagree": 0}, "on_each_pair's_order": {"agree": 1, "disagree": 0}, "mean_difference": 0.03, "mean_absolute_difference_as_percent_of_the_mean_size": 4.2, "mean_absolute_difference_in_changes_between_members_as_percent_of_their_mean_size": 6.5}}}, {"quantity": "shift from the substrate's own line, of a surface atom that the species has changed, in eV", "methods_and_checks": ["Plane-wave PAW DFT in VASP 6.6.1, as the difference of total energies with and without a core hole, corrected on a surface for the hole's periodic images. Each functional takes the same structure, which r²SCAN+rVV10 in our DFT code relaxed, mostly from a learned potential's proposal. Each element's binding energies are tied to one measured line, so the functionals' agreement on their size shows little, and it's their changes between members that test them. The runs have a frozen core, and on our test molecules r²SCAN's 2p shifts of Al, Si, P and S were on average 6 to 7% larger than all-electron PySCF's, by up to 0.6 eV, and some metals' were off by as large a share or more. A small shift whose initial- and final-state parts nearly cancel can be off by a larger one. A member with unlike atoms of an element gives the sort that its note names. Unless the quantity names an element, that atom can be of another element from one member to the next, as the one that binds comes first. Outside metals each face has its own zero, its vacuum level, so a change of binding energy between faces includes that of their potentials, and spectra wouldn't show it as it stands. Members can differ in their site and coverage, and their own records have the known errors."], "members": [{"member": "bare Cu(111)", "note": "2p3/2 of surface Cu bonded to 9 Cu, and to F of the species; its sort is unchecked against measurements", "r²SCAN": -0.45, "RPBE": -0.46, "PBEsol": -0.46}, {"member": "α-cristobalite SiO₂(101) with 4.9 single silanols per nm²", "note": "2p3/2 of surface Si bonded to 3 O, and to F of the species; its sort is unchecked against measurements", "r²SCAN": 0.48, "HSE06": 0.49, "PBEsol": 0.43}], "agreement": {"margin": 0.1, "all methods": {"on_each_member's_sign": {"agree": 2, "disagree": 0}, "on_each_pair's_order": {"agree": 1, "disagree": 0}}, "PBEsol against r²SCAN": {"on_each_member's_sign": {"agree": 2, "disagree": 0}, "on_each_pair's_order": {"agree": 1, "disagree": 0}, "mean_difference": -0.03, "mean_absolute_difference_as_percent_of_the_mean_size": 6.5, "mean_absolute_difference_in_changes_between_members_as_percent_of_their_mean_size": 4.3}}}]}